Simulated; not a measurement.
{"formula": "ScCu6Al6", "space_group": "Immm", "property": "plasma frequency and Fermi velocity", "method": {"name": "r²SCAN", "program": "The DFT code and BoltzTraP2 26.3.1", "known_error": "In our tests on 28 metals, its plasma frequencies missed the measured ones by 13% in the median and were mostly too high, most of all in the magnets Fe and FeSn, at 1.7 and 2.6 times the measured."}, "notes": ["BoltzTraP2 interpolated the bands from 463 irreducible k-points. The sums over the Fermi surface are at 300 K, without spin–orbit coupling. The plasma frequency is Drude's, unscreened. All electrons are taken to have one mean free path λ, which isn't calculated. Correlations that make electrons heavier are left out."], "values": {"plasma_frequency_eV": 5.26, "rms_fermi_velocity_1e5_m_per_s": 7.79, "resistivity_times_mean_free_path_1e-16_ohm_m2": 14.4, "lowest_plasma_frequency_eV": 4.7, "highest_plasma_frequency_eV": 6.17, "resistivity_times_mean_free_path_along_best_axis_1e-16_ohm_m2": 10.5, "resistivity_times_mean_free_path_along_worst_axis_1e-16_ohm_m2": 18.0}, "structure": {"cell": {"a": 4.97, "b": 8.445, "c": 8.576}, "sites": [["Sc", "2a", 0, 0, 0], ["Cu", "4h", 0, 0.2684, 0.5], ["Cu", "8k", 0.25, 0.25, 0.25], ["Al", "4g", 0, 0.3433, 0], ["Al", "4i", 0, 0, 0.3457], ["Al", "4j", 0.5, 0, 0.1926]], "relaxed_in": "r²SCAN", "starting_structure": "a calculated one from the Alexandria database"}, "ground_state": {"method": "r²SCAN", "program": "dft", "energy_above_hull_meV_per_atom": 0, "magnetic_order": "none"}, "notes_on_the_results": {"notes": ["The plasma frequency is 6.17 eV along a, 4.76 along b and 4.70 along c, with a root mean square of 5.26. On their own k-mesh, these sums have 0.24 states per eV and atom at the Fermi level.", "The resistivity times λ is 10.5 × 10⁻¹⁶ Ω m² along a, 17.6 along c and 18.0 along b, with a harmonic mean of 14.4."]}, "run_times": {"this_property": ["r²SCAN single point with band energies, 5 runs (13 atoms, 256 k-points): from 7 s (bands at 72 k-points) to 17 s (bands at 463 k-points) on 16 vCPUs (AMD EPYC), summing to 72 s.", "BoltzTraP2, band interpolation and Boltzmann transport, 3 runs (13 atoms, 6 bands): from 8 s (200 irreducible k-points) to 10 s (463 irreducible k-points) on 4 vCPUs (AMD EPYC), summing to 27 s.", "Together these used 21 vCPU-minutes."]}}